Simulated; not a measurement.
{"formula": "CrN", "space_group": "Fm-3m", "property": "the gap and the moments in a hybrid functional", "method": {"name": "a hybrid functional, starting from the crystal as relaxed in r²SCAN", "program": "dft", "settings": {"hybrid": "r2SCANh"}, "run_in": "r²SCANh", "as_run": ["The DFT code calculated the crystal as relaxed in r²SCAN, with no atom moved and in its magnetic order, in r²SCANh, which has 10% exact exchange at every range, with the rest of exchange and correlation from r²SCAN."], "in_general": "Bands and any moments are made self-consistent in the hybrid from the ground state's magnetic order, with atoms held and without spin–orbit coupling. The less a crystal screens, the more exact exchange it needs. In our tests against 125 nonmagnetic solids' measured gaps, HSE06 was mostly nearer where PBE0 gave under 5 eV, which averaged 0.5 too wide. PBE0 was nearer above. Beyond 6.5 eV both fell short. The DFT code gives the levels and the moments, and our own scripts find the band edges among them."}, "notes": ["The DFT code calculated the crystal as relaxed in r²SCAN, with no atom moved and in its magnetic order, in r²SCANh, which has 10% exact exchange at every range, with the rest of exchange and correlation from r²SCAN."], "values": {"band_gap_by_r²SCANh_in_eV": 1.26}, "structure": {"cell": {"a": 4.142}, "sites": [["Cr", "4a", 0, 0, 0], ["N", "4b", 0.5, 0.5, 0.5]], "relaxed_in": "r²SCAN", "starting_structure": "a measured one from the Crystallography Open Database"}, "notes_on_the_results": {"notes": ["Band gap (r²SCANh): 1.26 eV, indirect. The least direct gap is 1.66 eV. That is in the zone of the magnetic cell, which is 4 times as large as the crystal's primitive cell and folds its bands. r²SCAN's own gap is 0.28 eV, and its least direct gap is 0.65 eV.", "Moments in r²SCANh: Cr 2.40 (2.33 before) μB, with a net moment of 0.00 μB per formula unit."]}, "run_times": {"this_calculation": ["r²SCANh single point (8 atoms, 108 k-points, spin-polarised): 55 s on 16 vCPUs (Intel Xeon).", "r²SCANh single point with band energies, 2 runs (8 atoms, 108 k-points, spin-polarised): 46 s (bands at 5 k-points) and 2.0 min (bands at 11 k-points) on 16 vCPUs.", "Together these used 59 vCPU-minutes."]}}